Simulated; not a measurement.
{"title": "Dissociative adsorption, on bare GaN(10-10): MoO₂Cl₂ dissociates at its bond to Cl", "sort": "dissociative adsorption", "process": "Steps of this sort occur in chemical vapour and atomic layer deposition. These molecules and this surface are one of many combinations that were calculated for comparison, and need not be a working process.", "equation": "MoO₂Cl₂ → MoO₂Cl* + Cl*", "notation": "A star marks what is bound to the surface.", "surface": "bare GaN(10-10)", "molecules": ["MoO₂Cl₂, dichlorodioxomolybdenum"], "series": [{"series": "on several surfaces: MoO₂Cl₂ dissociates at its bond to Cl", "what_changes": "the surface", "here": "bare GaN(10-10)"}], "method": {"slab": "The slab was cut from the bulk crystal, with 4 bilayers and a bare, relaxed back. The lowest 2 are held. The cell has r²SCAN+rVV10's own lattice constants. For this record DFT relaxed all but the 48 held atoms of the slab's 96 (Ga₄₈N₄₈), in a periodic cell of 10.85 by 10.35 Å at 118° (0.99 nm²) that is 25 Å high.", "dft": "Plane-wave PAW DFT in our DFT code, with a cutoff of 540 eV (around which the plane waves fade out), the Γ point alone, Gaussian smearing of 0.01 eV and a dipole correction. Each gas is one molecule in a box, at the same cutoff. Structures were converged on r²SCAN+rVV10's own forces, to 0.03 eV/Å unless a doubt says otherwise, by our optimiser, in which a learned potential only chooses the next point. Each energy is then a single point with a search for lower electronic states, magnetic ones included. The values in HSE06-D3(BJ), rev-vdW-DF2 and RPBE are such single points on r²SCAN+rVV10's structures, and not those methods' own minima or saddles. RPBE has no dispersion term, so can put a state that dispersion binds, as it does a large adsorbed molecule, far too high.", "search": "Paths were searched with the potential PET-MAD (PET-MAD-S 1.6, learned from r²SCAN without spin), with D3(BJ) added. From 8 choices of reacting atoms it relaxed 200 poses with the bonds half made, tried to climb from 20 of them to saddles, and drove the bonds from 20 other starts, and found 18 paths, repeats included. The choices were of these sorts: with the molecule's Mo brought to an N atom bonded to three Ga, and its Cl to a Ga atom bonded to three N, across the bond between those; with the molecule's Mo brought to an N atom bonded to three Ga, and its Cl to a Ga atom bonded to three N; with the molecule's Mo brought to an N atom bonded to four Ga, and its Cl to a Ga atom bonded to three N, across the bond between those. A second learned potential made 131 further searches for saddles and relaxed 200 poses of the adsorbed gas. 5 of the lowest paths were then tried in DFT. The record gives one that runs downhill from the gas if there is one, and otherwise the lowest, preferring those without side reactions. Each saddle has a negative curvature in DFT, and was followed down on both sides. A lower path, or another reaction altogether, may exist. Any barrier between the gas and the path's start wasn't searched for in DFT.", "zero_point_terms": "They are harmonic, from the vibrations of 13 atoms at and around the reacting bonds, with all the others held. Each is for r²SCAN+rVV10's own states, and needn't suit a method whose value is between others.", "warnings": "The optimiser's points go through the program's interface for dynamics, which can warn of a trajectory's energy whenever the search jumps to an unrelated structure. A real change of electronic state at a given structure shows against its single point, and is then listed as a doubt."}, "known_errors": ["This sort of step missed our check against measurements. Against 2 measured activation energies of water's and methanol's sticking on Si(001), with zero-point terms added, r²SCAN+rVV10 was off by 0.45 eV on average (123% of their mean size), and too low in each. On the same structures the error was 0.27 eV (74%) in HSE06-D3(BJ), 0.33 eV (92%) in rev-vdW-DF2, 0.15 eV (40%) in RPBE. An apparent activation energy of sticking is only a rough measure of the saddle's energy from the gas. No precursor was checked.", "In 97 random steps of this kind, searched with one potential, a second search with twice the tries found a path more than 0.1 eV lower, or one with no barrier, in 16, where barriers averaged 0.9 eV. Three slower ones hadn't ended, and neither search can find a mechanism that wasn't among its routes.", "On our structures, mostly of non-metals, VASP's single points repeated 133 of r²SCAN+rVV10's barriers to 0.008 eV on average (1% of their mean size), and 159 reaction energies to 0.012 eV (1%). A finer k-mesh moved such values by under 0.01 eV on average (under 1%), and by 0.17 eV at most.", "Energies are electronic ones, extrapolated to no smearing, with no zero-point, thermal or entropy terms and no spin–orbit coupling. They hold for this slab and coverage, and the slab's size wasn't varied for this case."], "doubts": ["Some of these results are doubtful; see the notes after them."], "reacting_bonds": {"site_and_mechanism": "with the molecule's Mo brought to an N atom bonded to three Ga, and its Cl to a Ga atom bonded to three N", "bonds_to_form": ["Mo97–N93", "Cl100–Ga89"], "bonds_to_break": ["Mo97–Cl100"]}, "outcome": "One saddle was found on the path.", "values": [{"quantity": "barrier, for a later part of the step", "definition": "The energy of the saddle less that of the path's start.", "eV": {"r²SCAN+rVV10": 0.5, "HSE06-D3(BJ)": 0.5, "rev-vdW-DF2": 0.48, "RPBE": 0.54}, "agreement": "The slab's 3 methods with dispersion span 0.02 eV, or 4% of r²SCAN+rVV10's value.", "zero_point_term_to_add_eV": {"r²SCAN+rVV10": -0.01}}, {"quantity": "saddle's energy from the gas, for a later part of the step", "definition": "The energy of the saddle less that of the reactants apart. It's negative where the saddle lies below the gas's level.", "eV": {"r²SCAN+rVV10": -3.1, "HSE06-D3(BJ)": -3.36, "rev-vdW-DF2": -2.64, "RPBE": -1.4}, "agreement": "The slab's 3 methods with dispersion agree on the sign, and span 0.72 eV, or 23% of r²SCAN+rVV10's value. RPBE, without dispersion, has the same sign as r²SCAN+rVV10.", "zero_point_term_to_add_eV": {"r²SCAN+rVV10": 0.02}}, {"quantity": "reverse barrier, for a part of the step", "definition": "The energy of the saddle less that of the path's end.", "eV": {"r²SCAN+rVV10": 0.44, "HSE06-D3(BJ)": 0.32, "rev-vdW-DF2": 0.43, "RPBE": 0.32}, "agreement": "The slab's 3 methods with dispersion span 0.12 eV, or 27% of r²SCAN+rVV10's value.", "zero_point_term_to_add_eV": {"r²SCAN+rVV10": 0.0}}, {"quantity": "reaction energy", "definition": "The energy of the path's end less that of the reactants apart. It's negative where the step releases energy. The product is the minimum in which this path ends, and may not be the lowest.", "eV": {"r²SCAN+rVV10": -3.54, "HSE06-D3(BJ)": -3.68, "rev-vdW-DF2": -3.06, "RPBE": -1.72}, "agreement": "The slab's 3 methods with dispersion agree on the sign, and span 0.62 eV, or 18% of r²SCAN+rVV10's value. RPBE, without dispersion, has the same sign as r²SCAN+rVV10.", "zero_point_term_to_add_eV": {"r²SCAN+rVV10": 0.02}}], "rate_constants": {"about": "log₁₀ of rates in s⁻¹ over one saddle at one site, by harmonic transition-state theory. Each takes its method's energies, and r²SCAN+rVV10's quantum vibrations of the atoms that the zero-point terms cover, with those under 50 cm⁻¹ raised to that. The spread is that of the methods with dispersion. It isn't the whole error, since tunnelling, other paths, anharmonic motion and the other atoms' entropy are left out. None is given where a barrier is too low for the theory, or from a molecule that the method binds by under 3kT. They haven't been checked against measurements, and aren't rates of growth or etching.", "tables": [{"of": "From the path's start over the saddle. The molecule can desorb instead, so this doesn't rank gases by how readily they react. That saddle is only a later part's, and an earlier one may lie higher.", "rates": [{"celsius": 100, "log10_per_second": {"r²SCAN+rVV10": 5.6, "HSE06-D3(BJ)": 5.5, "rev-vdW-DF2": 5.8, "RPBE": 4.9}, "spread_in_decades": 0.3}, {"celsius": 200, "log10_per_second": {"r²SCAN+rVV10": 7.0, "HSE06-D3(BJ)": 6.9, "rev-vdW-DF2": 7.2, "RPBE": 6.5}, "spread_in_decades": 0.3}, {"celsius": 300, "log10_per_second": {"r²SCAN+rVV10": 7.9, "HSE06-D3(BJ)": 7.9, "rev-vdW-DF2": 8.1, "RPBE": 7.5}, "spread_in_decades": 0.2}, {"celsius": 400, "log10_per_second": {"r²SCAN+rVV10": 8.6, "HSE06-D3(BJ)": 8.5, "rev-vdW-DF2": 8.7, "RPBE": 8.2}, "spread_in_decades": 0.2}]}, {"of": "Backwards from the path's end over the saddle. That saddle is only a later part's, and an earlier one may lie higher.", "rates": [{"celsius": 100, "log10_per_second": {"r²SCAN+rVV10": 6.7, "HSE06-D3(BJ)": 8.3, "rev-vdW-DF2": 6.9, "RPBE": 8.3}, "spread_in_decades": 1.6}, {"celsius": 200, "log10_per_second": {"r²SCAN+rVV10": 8.0, "HSE06-D3(BJ)": 9.2, "rev-vdW-DF2": 8.1, "RPBE": 9.3}, "spread_in_decades": 1.2}, {"celsius": 300, "log10_per_second": {"r²SCAN+rVV10": 8.9, "HSE06-D3(BJ)": 9.9, "rev-vdW-DF2": 9.0, "RPBE": 9.9}, "spread_in_decades": 1.0}, {"celsius": 400, "log10_per_second": {"r²SCAN+rVV10": 9.4, "HSE06-D3(BJ)": 10.3, "rev-vdW-DF2": 9.5, "RPBE": 10.3}, "spread_in_decades": 0.9}]}]}, "notes": ["A separate search over sites and conformers found no product of this equation alone that lies more than 0.05 eV below this path's.", "The first search's path had its top at -3.10 eV from the reactants apart in r²SCAN+rVV10, and a saddle at which none of the step's bonds was clearly changing. So the search was repeated from another seed. That gave a path whose saddles and end reach -3.01 eV, and whose last energy, with any further reactions, is -3.27 eV. It was less sound or not clearly better, so this record gives the first. The first's last energy is -3.54 eV."], "states": {"about": "All of these are r²SCAN+rVV10's, unless a key names another method. An atom's number is its place in the cell, and a bonded neighbour is any atom within about 1.3 times the sum of the covalent radii, which at a saddle can be a mere contact. Energies count from the surface before the step, with any arriving gas far away. An imaginary wavenumber is from DFT's curvature along a direction that the optimiser's model gave, so its size is a lower limit. A slab's gap and edges are those of the whole thin slab at its k-points, surface states and underside included, so they aren't the material's own. Where a molecule has no bound empty level, its LUMO is a state of its box. The dipole is the whole cell's, and is positive where its positive end is on top.", "in_order": [{"state": "the surface before the step", "is": "a minimum", "bonded_neighbours_Å": {"Ga89": "N95 1.81, N83 1.90, N80 1.90", "N93": "Ga87 1.81, Ga78 1.88, Ga76 1.88"}, "bader_charges_e": {"Ga89": 1.56, "N93": -1.59}, "gap_eV": {"r²SCAN+rVV10": 1.96, "HSE06-D3(BJ)": 2.84}, "band_edges_from_the_vacuum_eV": {"r²SCAN+rVV10": {"highest_filled": -5.85, "lowest_empty": -3.89}, "HSE06-D3(BJ)": {"highest_filled": -6.27, "lowest_empty": -3.43}}, "dipole_e_Å": 0.0}, {"state": "the arriving gas", "is": "a molecule of MoO₂Cl₂", "lengths_Å": {"Mo97–Cl100": 2.25}, "bonded_neighbours_Å": {"Mo97": "O98 1.68, O99 1.68, Cl101 2.25, Cl100 2.25", "Cl100": "Mo97 2.25"}, "bader_charges_e": {"Mo97": 2.46, "Cl100": -0.48}, "homo_lumo_gap_eV": {"r²SCAN+rVV10": 4.18, "HSE06-D3(BJ)": 5.28}}, {"state": "the path's start", "is": "a minimum", "energy_eV": -3.6, "lengths_Å": {"Mo97–N93": 3.73, "Cl100–Ga89": 2.21, "Mo97–Cl100": 2.88}, "bonded_neighbours_Å": {"Ga89": "N80 1.90, N83 1.91, N95 1.99, Cl100 2.21", "N93": "Ga87 1.82, Ga78 1.87, Ga76 1.90", "Mo97": "O99 1.67, O98 1.76, N95 1.95, Cl101 2.26, Cl100 2.88", "Cl100": "Ga89 2.21, Mo97 2.88"}, "bader_charges_e": {"Ga89": 1.69, "N93": -1.59, "Mo97": 2.5, "Cl100": -0.62, "sum over the atoms from the gas": -0.34}, "gap_eV": {"r²SCAN+rVV10": 1.45, "HSE06-D3(BJ)": 2.26}, "dipole_e_Å": -0.32, "other_bonds_since_the_reactants": "Ga90–O98 and N95–Mo97 formed"}, {"state": "the saddle", "is": "a saddle", "energy_eV": -3.1, "lengths_Å": {"Mo97–N93": 3.34, "Cl100–Ga89": 2.16, "Mo97–Cl100": 3.61}, "angles_deg": {"Cl100–Mo97–N93": 78, "Mo97–Cl100–Ga89": 68}, "imaginary_wavenumber_per_cm": 56, "bonded_neighbours_Å": {"Ga89": "N83 1.93, N80 1.93, N95 2.03, Cl100 2.16", "N93": "Ga87 1.82, Ga78 1.87, Ga76 1.90", "Mo97": "O99 1.66, O98 1.75, N95 1.93, Cl101 2.33", "Cl100": "Ga89 2.16"}, "bader_charges_e": {"Ga89": 1.68, "N93": -1.6, "Mo97": 2.47, "Cl100": -0.61, "sum over the atoms from the gas": -0.35}, "gap_eV": {"r²SCAN+rVV10": 1.35, "HSE06-D3(BJ)": 2.13}, "dipole_e_Å": -0.35, "other_bonds_since_the_reactants": "Ga90–O98 and N95–Mo97 formed"}, {"state": "the path's end", "is": "a minimum", "energy_eV": -3.54, "lengths_Å": {"Mo97–N93": 2.31, "Cl100–Ga89": 2.15, "Mo97–Cl100": 3.85}, "bonded_neighbours_Å": {"Ga89": "N80 1.93, N83 1.94, N95 2.00, Cl100 2.15", "N93": "Ga87 1.89, Ga78 1.96, Ga76 2.02, Mo97 2.31", "Mo97": "O99 1.66, O98 1.78, N95 1.97, N93 2.31, Cl101 2.53", "Cl100": "Ga89 2.15"}, "bader_charges_e": {"Ga89": 1.68, "N93": -1.59, "Mo97": 2.49, "Cl100": -0.6, "sum over the atoms from the gas": -0.39}, "gap_eV": {"r²SCAN+rVV10": 1.03, "HSE06-D3(BJ)": 1.86}, "dipole_e_Å": -0.51, "other_bonds_since_the_reactants": "Ga88–Cl101, Ga90–O98 and N95–Mo97 formed"}]}, "structures": {"about": "Positions in Å of the reacting groups and the atoms that hold them, with the vacuum along +z. The slab is periodic in its plane, so two bonded atoms may be printed a cell apart. The minima and saddles are r²SCAN+rVV10's.", "the path's start": "Ga76 2.80 1.50 14.34; Ga78 5.53 3.02 14.24; N80 9.90 1.70 14.25; N83 7.13 0.20 14.23; Ga87 5.36 0.13 14.88; Ga88 2.89 4.69 14.87; Ga89 8.23 1.47 15.13; Ga90 5.68 6.17 15.08; N93 4.51 1.72 15.13; N95 7.28 3.23 15.21; Mo97 6.98 3.74 17.06; O98 6.14 5.26 16.74; O99 8.41 4.20 17.79; Cl100 8.20 1.14 17.31; Cl101 5.55 2.76 18.52", "the saddle": "Ga76 2.80 1.50 14.35; Ga78 5.51 2.99 14.16; N80 9.87 1.72 14.28; N83 7.14 0.21 14.21; Ga87 5.38 0.10 14.86; Ga88 2.92 4.68 14.98; Ga89 8.21 1.47 15.22; Ga90 5.71 6.22 14.99; N93 4.54 1.69 15.09; N95 7.20 3.23 15.28; Mo97 6.34 3.84 16.90; O98 6.43 5.58 16.72; O99 7.27 3.48 18.23; Cl100 8.21 0.78 17.27; Cl101 4.09 3.69 17.46", "the path's end": "Ga76 2.79 1.56 14.39; Ga78 5.53 3.03 13.95; N80 9.89 1.72 14.23; N83 7.15 0.22 14.24; Ga87 5.40 0.15 14.90; Ga88 2.87 4.66 15.07; Ga89 8.24 1.50 15.21; Ga90 5.68 6.15 15.10; N93 4.62 1.84 15.20; N95 7.13 3.16 15.17; Mo97 5.73 3.35 16.54; O98 5.94 5.11 16.75; O99 6.22 2.57 17.93; Cl100 8.75 1.07 17.26; Cl101 3.32 3.76 17.19"}, "notes_on_the_results": {"doubts": ["At the path's start Mo97–Cl100 parted already. No saddle was located for that, and one may lie higher.", "At the saddle none of the step's own bonds is clearly forming or breaking: each is either well beyond a bond's length or little changed by the unstable mode, in which Cl101 moves most. So it's either a very loose saddle or that of another motion on the way, such as a group's turning. Values that rest on it are this path's, and a better path may lie lower."]}, "run_times": ["search for the step's paths with the learned potential PET-MAD and D3(BJ), 2 runs (101 atoms): 4,775 to 5,005 s each on 16 vCPUs (AMD EPYC).", "first guesses at the step's saddles with the learned potential PET-MAD and D3(BJ), 2 runs (101 atoms): 233 to 425 s each on 16 vCPUs (AMD EPYC, Intel Xeon).", "searches for saddles and their ends with a learned potential, and not DFT, 6 runs (101 atoms): 4 to 156 s each on one shared H100.", "turning groups about their bonds, with no energies, 2 runs: 2 to 4 s each on 4 vCPUs (AMD EPYC, Intel Xeon).", "relaxations with a learned potential, and not DFT, 3 runs (101 atoms): 18 to 53 s each on one shared H100.", "checks of the proposed structures with the learned potential PET-MAD and D3(BJ), 3 runs (101 atoms): 16 to 152 s each on 8 vCPUs (AMD EPYC, Intel Xeon).", "r²SCAN+rVV10 relaxation in our DFT code, with the learned potential PET-MAD choosing the steps, 7 runs (96 to 101 atoms): 28 to 124 s each on 16 vCPUs (AMD EPYC, Intel Xeon).", "r²SCAN+rVV10 single point in our DFT code, with a search for lower electronic states, 13 runs (96 to 101 atoms): 50 to 150 s each on 16 vCPUs (AMD EPYC, Intel Xeon).", "r²SCAN+rVV10 relaxation of a molecule in our DFT code, with the learned potential PET-MAD choosing the steps (5 atoms): 17 s on 8 vCPUs (AMD EPYC).", "r²SCAN+rVV10 single point of a molecule in our DFT code, with a search for lower electronic states (5 atoms): 25 s on 8 vCPUs (AMD EPYC).", "r²SCAN+rVV10 search for saddles and their ends in our DFT code, with the learned potential PET-MAD choosing the steps, 2 runs (101 atoms): 743 to 1,447 s each on 16 vCPUs (AMD EPYC, Intel Xeon).", "search for the lowest product with the learned potential PET-MAD and D3(BJ) (101 atoms): 245 s on 16 vCPUs (Intel Xeon).", "rev-vdW-DF2 single point of a molecule in our DFT code, with a search for lower electronic states (5 atoms): 18 s on 8 vCPUs (AMD EPYC).", "RPBE single point of a molecule in our DFT code, with a search for lower electronic states (5 atoms): 9 s on 8 vCPUs (AMD EPYC).", "HSE06-D3(BJ) single point of a molecule in our DFT code, with a search for lower electronic states (5 atoms): 19 s on 8 vCPUs (AMD EPYC).", "rev-vdW-DF2 single point in our DFT code, with a search for lower electronic states, 3 runs (96 to 101 atoms): 39 to 58 s each on 16 vCPUs (AMD EPYC).", "RPBE single point in our DFT code, with a search for lower electronic states, 3 runs (96 to 101 atoms): 29 to 40 s each on 16 vCPUs (AMD EPYC).", "HSE06-D3(BJ) single point in our DFT code, with a search for lower electronic states, 3 runs (96 to 101 atoms): 10 to 15 s each on one H200.", "rev-vdW-DF2 single points on 3 structures in our DFT code, with a search for lower electronic states, 2 runs (101 atoms): 132 to 133 s each on 16 vCPUs (AMD EPYC).", "RPBE single points on 3 structures in our DFT code, with a search for lower electronic states, 2 runs (101 atoms): 96 to 114 s each on 16 vCPUs (AMD EPYC).", "HSE06-D3(BJ) single points on 3 structures in our DFT code, with a search for lower electronic states, 2 runs (101 atoms): 32 to 51 s each on one H200.", "r²SCAN+rVV10 force constants by finite differences in our DFT code, 9 runs (96 to 101 atoms): 318 to 911 s each on 16 vCPUs (AMD EPYC, Intel Xeon).", "r²SCAN+rVV10 force constants by finite differences in our DFT code (5 atoms): 70 s on 8 vCPUs (AMD EPYC).", "ωB97M-V single point of a molecule in our DFT code, with a search for lower electronic states (5 atoms): 39 s on 8 vCPUs (AMD EPYC).", "ωB97M-V single point in our DFT code, with a search for lower electronic states (96 atoms): 16 s on one H200.", "ωB97M-V single points on 3 structures in our DFT code, with a search for lower electronic states (101 atoms): 68 s on one H200."]}